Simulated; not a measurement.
{"material": "amorphous SiO₂/largely crystalline HfO₂ with an oxide layer of 75% Ac and 25% Gd", "family": "dipole layers between amorphous silica and largely crystalline hafnia", "design": {"dopant": "Gd", "codopant": "Ac", "share": 75}, "added_cations_1e14_per_cm2": {"Ac": 5.44, "Gd": 1.81}, "method": "Learned potentials made this structure. NEP89 quenched the two films, and PET-MAD relaxed them, and then, with every mass set to 25 u, melted the middle of the stack at 5000 K, held it at 3200 K for 4.5 ps, cooled it to 1400 K in 9 ps and then to 100 K, and relaxed it. r²SCAN in VASP at 420 eV (PAW, Γ point, dipole correction) then relaxed it for up to 12 steps, towards 0.12 eV/Å. Atoms tagged 0 stayed where the potentials put them, and those tagged 2 moved as one body. A threshold shift is the vacuum step of a blank, which is the same stack with a layer of HfO₂, less this stack's. The learned potential is poor for open 4f shells, so it melted Y in place of Gd, and only the DFT relaxation tells the two apart. There Gd is trivalent, with its 4f electrons held in the core, so their levels are left out of the gap. Our DFT code has no PAW file of Eu, Gd or Yb with 4f in the core, so VASP calculated these cells. The undoped ones are our DFT code's.", "check_against_measurements": "This method missed its check: for six elements, differences between mean shifts were 0.32 V off, where 0.25 was allowed and predicting no change gives 0.44. That supports a large change's direction, and not its size. The other quantities are unchecked. No measured shift was compared for Ac. Measured with Gd alone, in other stacks: about −0.35 V from a cap of unknown dose, though +0.11 V without the gate's silicon overlayer (Caraveo-Frescas et al., Applied Physics Letters, 2012).", "limits": "There is no silicon channel, gate metal or fixed charge, and the layer was put at the interface by hand. The potentials have no explicit long-range electrostatics. PET-MAD's energies favour large dipoles more than r²SCAN's do, so it probably exaggerates differences between layers. The slab's free faces can set its gap. The melt's height is fixed by an assumed volume for each oxide, which the added thickness mostly repeats.", "note": "This is one small glass. Its step scatters from glass to glass by 0.6 to 1.2 V, depending on the layer, so only the mean of many is a prediction. A state's shares are of its weight inside VASP's PAW spheres, and another division would give other shares.", "zero_of_the_shifts": "The blank only adds HfO₂ to HfO₂, which should shift nothing, yet its vacuum step lies 0.26 ± 0.05 V from that of the stack with no layer, for an unknown cause. So the zero of these shifts is unsure by about that much, and those from the blank were mostly more negative than the measured ones.", "threshold_shift_of_all_cells_V": {"mean": -0.62, "standard_error": 0.065, "cells": 128, "mean_from_the_stack_with_no_layer": -0.355}, "r2SCAN": {"vacuum_step_hafnia_less_silica_eV": -1.03, "slab_gap_eV": 3.458, "highest_filled_state_shares": {"Si": 0.01, "O": 0.87, "Hf": 0.03, "Ac": 0.09, "Gd": 0.0}, "lowest_empty_state_shares": {"Si": 0.0, "O": 0.14, "Hf": 0.86, "Ac": 0.0, "Gd": 0.0}, "threshold_shift_V": -0.211, "largest_force_left_eV_per_angstrom": 0.28, "dopants": {"Ac": {"effective_coordination_number": 5.47, "oxygen_bond_angstrom": 2.514, "share_of_its_oxygens_on_Si": 0.58, "share_of_its_oxygens_on_Hf": 0.42}, "Gd": {"effective_coordination_number": 5.22, "oxygen_bond_angstrom": 2.264, "share_of_its_oxygens_on_Si": 0.4, "share_of_its_oxygens_on_Hf": 0.5}}, "Si_O_Si_bridges": 41, "oxygens_on_one_Si": 14, "O_O_bonds": 0}, "structure_from_the_learned_potentials": {"cell_angstrom": [10.5, 10.5, 30.0], "elements": "Si Si O O O O Si Si O Si Si Si O O Si O O O O O Si Si Si O Si Si O O Si Si O Si O O O O O Si Si O O O O O O O O O O O Si O Si O O O Si O O O Si O O O O O O O O Si Si O O O O O Hf Hf Hf O O O Hf O O O O O Hf O Hf O Hf O O O O Hf O O Hf O Hf Hf Hf O O Hf Hf O Hf O O O O O Hf O O O O O Hf Hf Hf O Hf O Hf O O O O O O Hf O O O O O Hf O Hf O Ac O Ac O O O Ac O O Ac Gd O O Gd Ac O Ac O O", "tags": "11101110100010000010101010011111000100001110011001001010010111100110010111211111121212222121212112221222111211222212111221212112221111222222112111111111111111111111", "positions_angstrom": [[5.264, 0.489, 16.5], [8.106, 1.078, 9.429], [1.895, 5.656, 9.81], [2.651, 1.291, 7.476], [4.23, 10.49, 17.682], [9.866, 9.202, 11.7], [3.272, 8.434, 12.787], [8.625, 1.405, 6.367], [8.3, 7.714, 13.0], [2.862, 2.906, 7.407], [1.826, 6.92, 8.76], [10.411, 3.842, 6.317], [5.169, 5.717, 13.266], [6.499, 3.457, 7.64], [7.624, 4.631, 7.684], [4.256, 3.054, 6.485], [7.015, 5.874, 6.86], [8.949, 10.359, 5.944], [7.366, 10.138, 12.427], [7.37, 8.236, 5.818], [0.069, 0.117, 11.178], [3.783, 0.12, 7.514], [2.539, 4.232, 10.279], [3.461, 9.398, 6.483], [8.175, 8.872, 11.897], [7.291, 8.768, 9.025], [8.755, 1.414, 8.01], [10.23, 5.5, 13.634], [9.069, 4.436, 13.241], [7.717, 3.961, 10.548], [9.237, 3.128, 14.139], [3.54, 5.423, 13.019], [2.096, 7.242, 5.614], [6.136, 8.044, 8.135], [7.091, 1.838, 5.881], [3.492, 4.578, 11.597], [9.135, 4.276, 7.23], [0.604, 6.722, 6.101], [6.324, 7.329, 6.671], [3.176, 3.6, 8.865], [1.754, 2.731, 13.79], [1.444, 0.037, 10.328], [7.462, 2.391, 10.131], [7.843, 4.937, 9.248], [9.776, 2.42, 5.735], [7.618, 8.2, 10.499], [1.659, 8.25, 9.614], [1.421, 3.504, 6.9], [3.222, 7.095, 7.936], [8.942, 4.155, 11.605], [3.409, 7.758, 6.458], [8.639, 8.682, 8.066], [6.227, 4.501, 12.967], [4.869, 7.239, 5.949], [3.57, 9.042, 11.289], [10.0, 7.893, 5.836], [8.78, 8.806, 6.417], [4.558, 8.813, 13.662], [7.026, 10.352, 9.273], [6.372, 4.327, 11.37], [1.781, 2.155, 12.306], [5.786, 3.136, 13.692], [3.154, 1.315, 12.166], [5.224, 0.85, 7.289], [3.758, 9.966, 8.975], [1.541, 3.136, 10.983], [2.843, 6.855, 12.677], [0.204, 5.249, 5.48], [0.657, 6.54, 7.718], [2.636, 9.483, 10.044], [5.748, 2.313, 6.768], [9.374, 0.705, 10.32], [4.008, 2.294, 19.93], [6.348, 2.645, 20.858], [7.978, 2.571, 24.514], [1.859, 9.256, 16.829], [7.282, 6.146, 18.164], [5.048, 4.204, 20.329], [5.029, 7.942, 20.309], [0.793, 4.186, 18.767], [3.42, 7.513, 19.116], [2.728, 6.075, 24.508], [10.221, 8.038, 20.46], [10.42, 2.574, 24.457], [6.103, 1.868, 16.884], [7.98, 6.069, 24.509], [2.721, 9.574, 24.512], [10.373, 7.826, 22.5], [9.124, 7.822, 24.087], [2.789, 3.096, 17.071], [6.537, 9.57, 22.987], [5.962, 5.946, 16.566], [9.125, 0.82, 24.089], [0.658, 6.072, 20.653], [7.651, 4.317, 22.698], [6.398, 9.457, 20.86], [8.695, 7.495, 19.305], [3.872, 0.822, 24.087], [5.124, 0.821, 22.502], [7.653, 0.818, 22.701], [2.324, 2.788, 18.936], [5.124, 7.82, 22.5], [3.872, 7.823, 24.084], [3.874, 4.323, 24.089], [0.069, 0.816, 20.402], [8.915, 9.819, 17.49], [4.39, 1.001, 15.188], [1.288, 6.075, 22.981], [7.727, 9.403, 18.968], [5.865, 6.063, 20.721], [6.538, 6.069, 22.986], [7.652, 7.822, 22.699], [5.124, 4.321, 22.504], [10.375, 0.822, 22.501], [0.939, 8.055, 18.898], [10.42, 6.074, 24.454], [1.868, 6.132, 18.827], [8.422, 4.72, 19.331], [1.204, 6.18, 17.003], [2.402, 7.826, 22.693], [2.403, 0.825, 22.696], [3.947, 9.764, 20.259], [6.537, 2.568, 22.987], [7.536, 2.729, 18.668], [1.285, 9.575, 22.982], [9.181, 2.279, 19.943], [5.284, 0.778, 20.379], [10.416, 9.575, 24.457], [1.288, 2.574, 22.984], [2.726, 2.574, 24.513], [0.332, 1.582, 15.978], [6.047, 4.201, 18.561], [1.083, 2.624, 20.861], [8.584, 2.896, 17.106], [5.162, 9.57, 24.455], [9.125, 4.319, 24.085], [5.168, 2.57, 24.461], [5.17, 6.074, 24.46], [7.973, 9.571, 24.52], [2.402, 4.324, 22.698], [3.258, 4.712, 19.508], [10.057, 4.144, 20.323], [10.374, 4.32, 22.499], [2.596, 9.519, 18.617], [7.584, 5.101, 13.639], [4.825, 3.852, 16.02], [3.07, 4.883, 14.444], [1.951, 0.288, 15.032], [10.101, 8.935, 14.934], [0.472, 1.092, 12.398], [6.336, 9.866, 15.985], [0.765, 3.968, 15.603], [6.841, 0.766, 19.069], [6.261, 7.917, 18.674], [5.264, 0.781, 12.88], [0.066, 7.693, 13.321], [1.867, 9.046, 13.279], [1.117, 9.577, 20.911], [10.297, 8.095, 16.898], [6.685, 7.586, 14.96], [1.538, 0.838, 18.941], [8.66, 1.094, 15.58], [8.412, 6.821, 16.696], [9.146, 9.837, 20.352]]}, "structure_after_r2SCAN": {"cell_angstrom": [10.5, 10.5, 30.0], "elements": "Si Si O O O O Si Si O Si Si Si O O Si O O O O O Si Si Si O Si Si O O Si Si O Si O O O O O Si Si O O O O O O O O O O O Si O Si O O O Si O O O Si O O O O O O O O Si Si O O O O O Hf Hf Hf O O O Hf O O O O O Hf O Hf O Hf O O O O Hf O O Hf O Hf Hf Hf O O Hf Hf O Hf O O O O O Hf O O O O O Hf Hf Hf O Hf O Hf O O O O O O Hf O O O O O Hf O Hf O Ac O Ac O O O Ac O O Ac Gd O O Gd Ac O Ac O O", "tags": "11101110100010000010101010011111000100001110011001001010010111100110010111211111121212222121212112221222111211222212111221212112221111222222112111111111111111111111", "positions_angstrom": [[5.315, 0.505, 16.649], [8.1, 1.084, 9.431], [1.87, 5.641, 9.781], [2.651, 1.291, 7.476], [4.339, 10.73, 17.971], [9.876, 9.186, 11.626], [3.309, 8.422, 12.709], [8.625, 1.405, 6.367], [8.369, 7.66, 12.961], [2.862, 2.906, 7.407], [1.826, 6.92, 8.76], [10.411, 3.842, 6.317], [5.122, 5.69, 13.231], [6.499, 3.457, 7.64], [7.624, 4.631, 7.684], [4.256, 3.054, 6.485], [7.015, 5.874, 6.86], [8.949, 10.359, 5.944], [7.423, 10.103, 12.491], [7.37, 8.236, 5.818], [0.072, 0.114, 11.144], [3.783, 0.12, 7.514], [2.512, 4.221, 10.269], [3.461, 9.398, 6.483], [8.213, 8.842, 11.896], [7.291, 8.768, 9.025], [8.755, 1.414, 8.01], [10.206, 5.452, 13.586], [9.033, 4.41, 13.182], [7.686, 3.955, 10.528], [9.19, 3.061, 14.013], [3.49, 5.421, 12.968], [2.096, 7.242, 5.614], [6.136, 8.044, 8.135], [7.091, 1.838, 5.881], [3.484, 4.578, 11.551], [9.135, 4.276, 7.23], [0.604, 6.722, 6.101], [6.324, 7.329, 6.671], [3.176, 3.6, 8.865], [1.848, 2.649, 13.767], [1.426, 0.026, 10.261], [7.423, 2.389, 10.101], [7.843, 4.937, 9.248], [9.776, 2.42, 5.735], [7.6, 8.204, 10.5], [1.67, 8.241, 9.62], [1.421, 3.504, 6.9], [3.222, 7.095, 7.936], [8.925, 4.144, 11.547], [3.409, 7.758, 6.458], [8.639, 8.682, 8.066], [6.177, 4.474, 12.91], [4.869, 7.239, 5.949], [3.646, 9.018, 11.218], [10.0, 7.893, 5.836], [8.78, 8.806, 6.417], [4.602, 8.748, 13.596], [7.026, 10.352, 9.273], [6.326, 4.336, 11.311], [1.808, 2.119, 12.268], [5.713, 3.107, 13.614], [3.172, 1.293, 12.001], [5.224, 0.85, 7.289], [3.758, 9.966, 8.975], [1.513, 3.14, 10.974], [2.821, 6.861, 12.589], [0.204, 5.249, 5.48], [0.657, 6.54, 7.718], [2.642, 9.488, 10.042], [5.748, 2.313, 6.768], [9.366, 0.728, 10.316], [3.841, 2.301, 19.832], [6.203, 2.597, 20.578], [7.79, 2.528, 24.22], [2.032, 9.203, 16.848], [7.18, 6.112, 17.948], [4.933, 4.151, 20.069], [4.936, 7.883, 20.067], [0.705, 4.134, 18.52], [3.249, 7.445, 19.04], [2.541, 6.032, 24.214], [9.976, 8.017, 20.195], [10.232, 2.531, 24.163], [6.104, 1.946, 16.822], [7.792, 6.026, 24.215], [2.534, 9.532, 24.217], [10.186, 7.783, 22.206], [8.937, 7.78, 23.792], [2.703, 2.886, 16.9], [6.35, 9.528, 22.692], [5.898, 5.908, 16.357], [8.938, 0.777, 23.795], [0.524, 6.017, 20.434], [7.463, 4.274, 22.403], [6.252, 9.422, 20.554], [8.494, 7.461, 19.06], [3.684, 0.779, 23.793], [4.936, 0.778, 22.208], [7.465, 0.775, 22.407], [2.206, 2.712, 18.758], [4.937, 7.777, 22.206], [3.684, 7.78, 23.79], [3.687, 4.28, 23.794], [-0.166, 0.786, 20.117], [9.02, 9.783, 17.322], [4.517, 0.748, 15.233], [1.101, 6.032, 22.687], [7.536, 9.382, 18.51], [5.778, 6.012, 20.521], [6.35, 6.026, 22.692], [7.464, 7.779, 22.405], [4.936, 4.278, 22.21], [10.188, 0.779, 22.207], [0.779, 7.972, 18.725], [10.233, 6.032, 24.16], [1.764, 6.069, 18.653], [8.349, 4.719, 19.074], [1.19, 6.151, 16.819], [2.214, 7.783, 22.398], [2.216, 0.782, 22.401], [3.79, 9.66, 20.19], [6.35, 2.525, 22.693], [7.451, 2.724, 18.414], [1.098, 9.532, 22.687], [9.046, 2.283, 19.725], [5.125, 0.706, 19.978], [10.228, 9.532, 24.162], [1.101, 2.531, 22.689], [2.539, 2.532, 24.218], [0.284, 1.491, 15.89], [5.962, 4.21, 18.348], [0.921, 2.587, 20.616], [8.603, 2.88, 16.929], [4.975, 9.528, 24.16], [8.938, 4.276, 23.79], [4.981, 2.528, 24.166], [4.983, 6.032, 24.166], [7.786, 9.528, 24.225], [2.215, 4.281, 22.403], [3.174, 4.664, 19.196], [9.951, 4.114, 20.053], [10.187, 4.277, 22.204], [2.342, 9.429, 18.736], [7.542, 5.072, 13.565], [4.703, 3.85, 15.911], [2.951, 4.922, 14.37], [1.987, 0.234, 15.032], [10.274, 8.994, 14.765], [0.486, 1.078, 12.356], [6.427, 9.809, 16.465], [0.652, 3.878, 15.561], [6.864, 0.753, 18.894], [6.092, 7.816, 18.422], [5.255, 0.739, 12.815], [0.176, 7.628, 13.199], [1.924, 9.098, 13.142], [0.963, 9.536, 20.621], [10.276, 8.029, 16.68], [6.594, 7.546, 14.807], [1.365, 0.807, 18.766], [8.675, 0.984, 15.409], [8.309, 6.872, 16.499], [8.986, 9.793, 20.027]]}, "run_times": ["melt and quench of 2 cells with the learned potential PET-MAD, 64 runs (164 atoms): 2,941 to 5,178 s each on 4 vCPUs (AMD EPYC, Intel Xeon).", "r²SCAN relaxation in VASP, 128 runs (164 atoms): 1,108 to 4,688 s each on 16 vCPUs (AMD EPYC, Intel Xeon).", "HSE06 single point in VASP, 4 runs (164 atoms): 1,620 to 2,258 s each on 16 vCPUs (AMD EPYC, Intel Xeon)."]}